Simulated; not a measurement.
{"material": "R-3m Sb(0001) on P4/mmm TiAl(101)", "family": "joints between two conductors", "design": {"substrate": "TiAl", "film": "Sb", "fit": 1}, "method": "One abrupt interface between two stoichiometric slabs in vacuum, at 0 K, with the film strained to the substrate. Indices are on the axes of each space group's standard setting. Each crystal was relaxed beforehand in r²SCAN+rVV10 in VASP. The learned potential PET-MAD ranked its faces and endings, and with D3 chose the arrangement, and but for magnetic metals and some other magnets set the film's thinning and inner displacements and each slab's far face, which DFT holds as they are. r²SCAN+rVV10 in our DFT code (PAW, 480 eV, dipole correction) relaxed up to 6 Å on each side of the interface, and the same atoms of each slab alone, for up to three pairs of endings. The values are those of the pair with the highest work of separation less the cost of its two cuts, which is the potential's less what the bare slabs gain in DFT.", "check_against_measurements": {"summary": "The works were compared with published values for 30 pairs. The 6 pairs of solid elements, whose values rest on estimated surface energies, were 0.27 J/m² off (root mean square), but the 24 of a metal on a carbide, nitride or boride, mostly measured as liquid drops and then raised by 28% (the median by which the solid metals' calculated surface energies exceed their liquids' measured surface tensions), were 1.3 J/m² too high on average, and their differences hardly beat predicting none (1.15 against 1.26 J/m²). The work functions of 41 faces, nearly all of elements, were 0.31 eV off, and 0.11 eV too low on average. Works between other compounds, and the distance, are unchecked. About a fifth of the library was added after this comparison: most of its magnets, ordered alloys and semimetals, every crystal of over 24 atoms, and those with Pr, Nd or a noble gas.", "properties": {"work of separation": {"bar": "missed, with an error in a change of 1.18 J/m², against a bar of 0.45 and 1.44 for predicting no change", "least_change_taken_as_resolved": "1.45 J/m²"}, "contact potential": {"bar": "missed, with an error in a change of 0.41 eV, against a bar of 0.30 and 0.82 for predicting no change", "least_change_taken_as_resolved": "0.45 eV"}}}, "warnings": ["Nothing tests how far the two crystals would react in time, or whether this interface could be grown. Other faces, endings or oxygen contents can give very different values."], "caution": "Some of these results are doubtful; see the notes after them.", "substrate": {"formula": "TiAl", "space_group": "P4/mmm", "lattice_lengths_A": [2.806, 2.806, 4.061], "face": "(101)", "cells_in_the_ending": 1, "outer_planes_before_relaxing": "TiAl, TiAl at 2.3 Å", "on_the_relaxed_bare_face": "each element's outermost atom lies at a depth of 0.0 Å for Al and 0.1 Å for Ti", "bare_work_function_eV": 4.41}, "film": {"formula": "Sb", "space_group": "R-3m", "lattice_lengths_A": [4.33, 4.33, 11.337], "face": "(0001)", "cells_in_the_ending": 1, "outer_planes_before_relaxing": "Sb, Sb at 1.5 Å", "note": "The lattice lengths are the unstrained crystal's, and the bare levels the strained film's.", "bare_work_function_eV": 4.25}, "fit": "6 cells of Sb(0001) on 7 of TiAl(101), with [10-10] along [12-1], in 97.0 Å² and 118 atoms; the film is strained by +0.5% and −1.0% in the plane and +0.3% along its normal", "values": {"work_of_separation_J_per_m2": 1.28, "shortest_distance_across_A": 2.69, "contact_potential_eV": -0.16}, "standard_errors": {}, "definitions": {"work_of_separation_J_per_m2": "The energy to part the interface into two relaxed slabs, with the film still strained.", "shortest_distance_across_A": "The shortest distance between an atom of the substrate and one of the film.", "contact_potential_eV": "The film's work function less the substrate's, on the bare faces that join."}, "search": ["the learned potential PET-MAD, with D3's dispersion, relaxed 32 placings, and has a work of separation of 1.49 J/m² for this one", "TiAl ends, before relaxing and in one cell of its face, in TiAl, TiAl at 2.3 Å", "Sb ends, before relaxing and in one cell of its face, in Sb, Sb at 1.5 Å", "TiAl's (101) is (111) on the fcc-like axes that are often used for it"], "other_endings": [], "bonding": "shortest distance across 2.69 Å (Sb–Ti, the film's atom first); contacts within 1.17 times their covalent radii and 0.7 Å of both atoms' shortest: Sb–Ti 10.3 per nm² at 2.69–3.45 Å, Sb–Al 4.1 per nm² at 2.70–2.97 Å", "structure": {"cell_A": [[-5.612, 4.936, 0.0], [-8.419, -9.873, 0.0], [0.0, 0.0, 38.4]], "symbols": "Ti Al Ti Al Ti Al Ti Al Ti Al Ti Al Ti Al Ti Al Ti Al Ti Al Ti Al Ti Al Ti Al Ti Al Ti Al Ti Al Ti Al Ti Al Ti Al Ti Al Ti Al Ti Al Ti Al Ti Al Ti Al Ti Al Ti Al Ti Al Ti Al Ti Al Ti Al Ti Al Ti Al Ti Al Ti Al Sb Sb Sb Sb Sb Sb Sb Sb Sb Sb Sb Sb Sb Sb Sb Sb Sb Sb Sb Sb Sb Sb Sb Sb Sb Sb Sb Sb Sb Sb Sb Sb Sb Sb Sb Sb Sb Sb Sb Sb Sb Sb Sb Sb Sb Sb Sb Sb", "substrate_atoms": 70, "positions_from_the_learned_potential_A": [[-5.61, -6.37, 7.05], [-9.82, -3.88, 6.93], [-11.23, -4.78, 9.33], [-9.82, -2.31, 9.31], [-11.22, -3.19, 11.62], [-9.82, -0.72, 11.62], [-5.62, -6.56, 13.94], [-9.83, -4.07, 13.9], [-11.25, -4.92, 16.14], [-9.81, -2.53, 16.23], [-8.42, -1.43, 7.05], [-7.02, -3.88, 6.93], [-8.42, -4.78, 9.33], [-7.01, -2.31, 9.31], [-8.42, -3.19, 11.62], [-7.02, -0.72, 11.62], [-8.41, -1.63, 13.89], [-6.99, -4.07, 13.91], [-8.41, -4.94, 16.14], [-7.01, -2.49, 16.21], [-2.81, -1.43, 7.05], [-7.02, 1.05, 6.93], [-8.42, 0.16, 9.33], [-7.01, 2.63, 9.31], [-2.81, -3.19, 11.62], [-1.4, -0.72, 11.62], [-2.82, -1.59, 13.92], [-7.0, 0.86, 13.9], [-8.42, -0.06, 16.12], [-7.08, 2.4, 16.11], [-5.61, -1.43, 7.05], [-4.21, -3.88, 6.93], [-5.61, -4.78, 9.33], [-4.21, -2.31, 9.31], [-5.61, -3.19, 11.62], [-4.21, -0.72, 11.62], [-5.61, -1.59, 13.92], [-4.22, -4.09, 13.89], [-5.63, -4.97, 16.22], [-4.21, -2.58, 16.16], [-5.61, 3.51, 7.05], [-4.21, 1.05, 6.93], [-5.61, 0.16, 9.33], [-4.21, 2.63, 9.31], [-5.61, 1.75, 11.62], [-12.63, -5.66, 11.62], [-5.61, 3.35, 13.96], [-4.21, 0.87, 13.95], [-5.61, -0.01, 16.26], [-4.17, 2.44, 16.23], [-11.23, -6.37, 7.05], [-1.4, 1.05, 6.93], [-2.81, 0.16, 9.33], [-9.82, -7.25, 9.31], [-2.81, 1.75, 11.62], [-9.82, -5.66, 11.62], [-11.22, -6.54, 13.89], [-1.4, 0.85, 13.97], [-2.8, -0.02, 16.28], [-9.8, -7.38, 16.12], [-8.42, -6.37, 7.05], [-12.63, -3.88, 6.93], [-8.42, -9.72, 9.33], [-7.01, -7.25, 9.31], [-8.42, -8.13, 11.62], [-7.02, -5.66, 11.62], [-8.42, -6.51, 13.87], [-12.67, -4.07, 13.95], [-5.62, 4.87, 16.43], [-7.06, -7.42, 16.2], [-11.23, -1.66, 31.47], [-8.88, -0.83, 29.96], [-9.34, -3.28, 27.63], [-6.99, -2.45, 26.14], [-8.86, -0.8, 23.87], [-9.3, -3.28, 22.31], [-5.6, -6.54, 20.2], [-8.89, -0.72, 18.69], [-8.42, 1.63, 31.47], [-6.08, 2.46, 29.96], [-6.53, 0.01, 27.63], [-4.19, 0.84, 26.14], [-6.06, 2.49, 23.87], [-6.53, 0.09, 22.32], [-2.81, -3.14, 20.17], [-5.98, 2.45, 18.59], [-7.02, -2.48, 31.47], [-4.67, -1.65, 29.96], [-5.13, -4.1, 27.63], [-8.39, 1.67, 26.14], [-4.65, -1.62, 23.87], [-5.12, -4.08, 22.33], [-7.01, -2.36, 20.27], [-4.68, -1.35, 18.65], [-5.62, 4.92, 31.47], [-11.69, -4.12, 29.96], [-12.14, -6.57, 27.63], [-9.8, -5.74, 26.14], [-11.67, -4.09, 23.87], [-12.09, -6.54, 22.35], [-13.93, -4.96, 20.28], [-11.68, -4.1, 18.67], [-4.21, 0.81, 31.47], [-1.87, 1.64, 29.96], [-2.32, -0.81, 27.63], [-14.01, -4.91, 26.14], [-10.27, -8.21, 23.87], [-2.34, -0.79, 22.35], [-4.16, 0.89, 20.4], [-1.84, 1.36, 18.61], [-9.83, -5.77, 31.47], [-7.48, -4.95, 29.96], [-7.93, -7.39, 27.63], [-11.2, -1.62, 26.14], [-7.46, -4.91, 23.87], [-7.94, -7.41, 22.32], [-9.73, -5.87, 20.02], [-7.31, -4.75, 18.65]], "relaxed_positions_A": [[-5.61, -6.37, 7.05], [-9.82, -3.88, 6.93], [-11.23, -4.78, 9.33], [-9.82, -2.31, 9.31], [-11.22, -3.19, 11.62], [-9.82, -0.72, 11.62], [-5.61, -6.58, 13.96], [-9.83, -4.09, 13.9], [-11.24, -4.92, 16.13], [-9.8, -2.55, 16.23], [-8.42, -1.43, 7.05], [-7.02, -3.88, 6.93], [-8.42, -4.78, 9.33], [-7.01, -2.31, 9.31], [-8.42, -3.19, 11.62], [-7.02, -0.72, 11.62], [-8.41, -1.67, 13.9], [-6.98, -4.08, 13.92], [-8.4, -4.95, 16.13], [-6.99, -2.49, 16.22], [-2.81, -1.43, 7.05], [-7.02, 1.05, 6.93], [-8.42, 0.16, 9.33], [-7.01, 2.63, 9.31], [-2.81, -3.19, 11.62], [-1.4, -0.72, 11.62], [-2.82, -1.62, 13.93], [-6.99, 0.85, 13.9], [-8.41, -0.07, 16.07], [-7.07, 2.4, 16.13], [-5.61, -1.43, 7.05], [-4.21, -3.88, 6.93], [-5.61, -4.78, 9.33], [-4.21, -2.31, 9.31], [-5.61, -3.19, 11.62], [-4.21, -0.72, 11.62], [-5.61, -1.61, 13.94], [-4.22, -4.1, 13.9], [-5.6, -4.98, 16.24], [-4.21, -2.59, 16.18], [-5.61, 3.51, 7.05], [-4.21, 1.05, 6.93], [-5.61, 0.16, 9.33], [-4.21, 2.63, 9.31], [-5.61, 1.75, 11.62], [-12.63, -5.66, 11.62], [-5.6, 3.33, 14.0], [-4.21, 0.86, 13.96], [-5.59, -0.01, 16.27], [-4.16, 2.44, 16.27], [-11.23, -6.37, 7.05], [-1.4, 1.05, 6.93], [-2.81, 0.16, 9.33], [-9.82, -7.25, 9.31], [-2.81, 1.75, 11.62], [-9.82, -5.66, 11.62], [-11.21, -6.57, 13.91], [-1.38, 0.85, 13.98], [-2.79, -0.0, 16.27], [-9.76, -7.37, 16.12], [-8.42, -6.37, 7.05], [-12.63, -3.88, 6.93], [-8.42, -9.72, 9.33], [-7.01, -7.25, 9.31], [-8.42, -8.13, 11.62], [-7.02, -5.66, 11.62], [-8.4, -6.52, 13.85], [-12.66, -4.08, 13.96], [-5.6, 4.88, 16.49], [-7.05, -7.42, 16.2], [-11.24, -1.67, 31.56], [-8.9, -0.84, 30.05], [-9.35, -3.28, 27.72], [-7.0, -2.45, 26.22], [-8.88, -0.81, 23.95], [-9.34, -3.27, 22.4], [-5.58, -6.53, 20.15], [-8.85, -0.64, 18.67], [-8.44, 1.62, 31.56], [-6.09, 2.45, 30.05], [-6.54, 0.01, 27.72], [-4.2, 0.84, 26.22], [-6.07, 2.48, 23.95], [-6.52, 0.06, 22.39], [-2.81, -3.09, 20.26], [-5.98, 2.51, 18.61], [-7.03, -2.49, 31.56], [-4.69, -1.66, 30.05], [-5.14, -4.11, 27.72], [-8.41, 1.66, 26.22], [-4.67, -1.63, 23.95], [-5.12, -4.08, 22.38], [-7.09, -2.39, 20.31], [-4.76, -1.42, 18.72], [-5.63, 4.91, 31.56], [-11.7, -4.13, 30.05], [-12.15, -6.58, 27.72], [-9.81, -5.74, 26.22], [-11.68, -4.1, 23.95], [-12.11, -6.56, 22.4], [-13.93, -4.92, 20.32], [-11.68, -4.12, 18.66], [-4.23, 0.8, 31.56], [-1.88, 1.63, 30.05], [-2.33, -0.82, 27.72], [-14.02, -4.92, 26.22], [-10.28, -8.21, 23.95], [-2.34, -0.79, 22.4], [-4.22, 0.88, 20.44], [-1.9, 1.34, 18.63], [-9.84, -5.78, 31.56], [-7.49, -4.95, 30.05], [-7.94, -7.4, 27.72], [-11.21, -1.63, 26.22], [-7.47, -4.92, 23.95], [-7.96, -7.38, 22.37], [-9.79, -5.96, 20.11], [-7.4, -4.78, 18.66]], "largest_force_eV_per_A": 0.058}, "notes_on_the_results": {"warnings": ["Sb has few states at its Fermi level, which its faces, strain or doping can therefore move, and it's calculated without spin–orbit coupling."]}, "run_times": ["structure search with the learned potential PET-MAD and D3 (118 atoms): 176 s on 16 vCPUs (Intel Xeon).", "r²SCAN+rVV10 relaxation of a slab in our DFT code, 3 runs (48 to 118 atoms): 58 to 205 s each on 16 vCPUs (AMD EPYC).", "r²SCAN+rVV10 single point of a slab in our DFT code (118 atoms): 308 s on 60 vCPUs (Intel Xeon).", "r²SCAN+rVV10 single point of a slab in our DFT code, 2 runs (48 to 70 atoms): 153 to 168 s each on 16 vCPUs (AMD EPYC)."]}